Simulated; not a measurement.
{"formula": "Cu4Au5Al", "space_group": "P4/mmm", "property": "optical response and colour of a metal", "method": {"name": "r²SCAN", "program": "dft", "known_error": "In our tests on 21 metals, its reflectance near 633 nm missed the measured one by 4 percentage points in the median, but by 19 to 28 in copper, TiN and AuAl₂, and in an earlier test by 38 in VN."}, "notes": ["The spectrum is that of independent particles, without local fields or spin–orbit coupling. The free electrons' damping isn't calculated, but taken as 0.1 eV. The transitions between bands are smeared by 0.1 eV, and their lifetimes, which would smooth peaks and dips, are left out.", "A reflectance is a flat surface's at normal incidence, and the colour is that of its mirror reflection in daylight. They and ε are means over polarisations. The film is free-standing and has that mean ε, and the sunlight is AM1.5G. The sphere is far smaller than the wavelength, and a value for a range is a mean over photon energy.", "r²SCAN puts the filled d bands of Cu and Au too high, so any transitions from them begin too low, in a true metal by some tenths of an eV.", "The lowest plasmon is taken as the first energy at which ε₁ rises through zero with an ε₂ under 2, or under 5 if that zero is sharp."], "values": {"unscreened_plasma_energy_of_free_electrons_eV": 7.51, "least_unscreened_plasma_energy_over_polarisations_eV": 7.22, "polarisation_of_plasmon_and_onset": "none, as they are those of the mean ε", "lowest_plasmon_eV": null, "interband_onset_eV": null, "reflectance_percent": {"450 nm": 54, "550 nm": 72, "633 nm": 81, "650 nm": 83}, "permittivity_at_633_nm": {"ε1": -15, "ε2": 7.3}, "interband_ε2": {"0.5 eV": 109, "0.75 eV": 51, "1 eV": 23, "1.25 eV": 15, "1.5 eV": 9.9, "2 eV": 6.6, "3 eV": 7.4, "5 eV": 4.8}, "plasmonic_quality_−ε1/ε2_at_633_nm": 2.1, "colour_CIELAB": {"L*": 88, "a*": 2, "b*": 14, "C*": 14}, "sunlight_absorbed_by_an_opaque_piece_percent": 20, "daylight_through_a_10_nm_film_percent": 41, "width_of_hyperbolic_range_eV": 0.0, "absorption_of_a_small_sphere_in_water_um2_per_um3": {"400 to 700 nm": 25, "700 to 1350 nm": 1.5}, "mean_interband_ε2_from_800_to_2500_nm": 35}, "structure": {"cell": {"a": 3.181, "c": 14.599}, "sites": [["Cu", "2g", 0, 0, 0.0986], ["Cu", "2g", 0, 0, 0.2954], ["Au", "1c", 0.5, 0.5, 0], ["Au", "2h", 0.5, 0.5, 0.1974], ["Au", "2h", 0.5, 0.5, 0.3982], ["Al", "1b", 0, 0, 0.5]], "relaxed_in": "r²SCAN", "starting_structure": "a calculated one from the Alexandria database"}, "ground_state": {"method": "r²SCAN", "program": "dft", "energy_above_hull_meV_per_atom": 20, "magnetic_order": "none"}, "notes_on_the_results": {"notes": ["The free electrons' plasma energy is 7.51 eV (7.7 across c and 7.2 along c). The mean ε₁ first rises through zero at 5.80 eV, but with an ε₂ of 4.4 that is too damped to count as a plasmon. With such a loss a zero counts only if its width is under a fifth of its energy, and this one's width is more than that energy. The mean ε has no plasmon up to 22 eV.", "Up to 8 eV, the mean ε₂ of the transitions between bands has a local peak of 8.1 at 2.8 eV. It is already over 1 at 0.3 eV, the lowest energy that is looked at, so no onset is given.", "The absorption of a small sphere of it in water has no strong, clear peak between 0.5 and 5 eV, but rises to 83 μm² per μm³ by 5 eV. The sphere's plasmon needs ε₁ near −3.5 and a small ε₂.", "From 5.70 eV to 5.83 eV, ε₁ is negative for one polarisation and positive for another, and that is the widest of several such stretches. But to count as hyperbolic it has to be larger in size than ε₂ in both, and no such range is 0.05 eV wide. Within that stretch it comes nearest at 5.81 eV, where ε is 0.03 + 4.4i across c and −0.05 + 4.2i along c."]}, "run_times": {"this_property": ["r²SCAN single point with independent-particle optics (10 atoms, 392 k-points, 137 bands, k·p interpolation between the k-points): 2.9 min on 4 vCPUs (Intel Xeon)."]}}